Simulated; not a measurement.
{"formula": "NiSe", "space_group": "R3m", "property": "relaxed structure and formation energy", "method": {"name": "r²SCAN", "program": "dft", "known_error": "On magnetic metals in our tests, it missed measured formation enthalpies by 0.08 eV per atom and volumes by 2% on average. Its competing phases and elements may have used any of our builds. Put on one zero, their energies agreed within 0.13 meV per atom in nine of ten, but about one magnetic run in fifty ended in another state."}, "notes": ["A learned potential took the relaxation's first steps, and DFT finished it. No distortion of lower symmetry was looked for, except any that an order of spins or orbitals brings, so the crystal may be unstable against one.", "The hull is built from a list of measured and predicted phases of these elements, in the same method. Most of those were relaxed by a learned potential and then loosely by DFT, which in a few left the potential's cell as it was.", "In our tests the cohesive energies of 22 transition metals missed by 0.4 eV per atom on average, and a compound carries its elements' errors in proportion.", "The states at the Fermi level are averaged over about 0.1 eV.", "The formation energy is relative to ferromagnetic fcc Ni and trigonal Se.", "A real form can lie above another if it is made at high pressure or temperature. DFT can also misrank two forms, as r²SCAN puts rutile above anatase, and hcp Co above bcc.", "Without a U, r²SCAN can turn an insulating sulfide or selenide with moments into a metal, as r²SCAN did GaV₄S₈ in our tests, though most such metals had no gap in HSE06 either."], "caution": "Some of these results are doubtful; see the notes after them.", "values": {"formation_energy_eV_per_atom": -0.335, "energy_above_hull_meV_per_atom": 12, "cohesive_energy_eV_per_atom": 3.93, "band_gap_eV": 0.0, "states_at_fermi_level_per_eV_per_atom": 0.37, "unenhanced_sommerfeld_coefficient_mJ_per_K2_per_mol_of_atoms": 0.87, "density_g_per_cm3": 7.12, "volume_Å3_per_atom": 16.06, "magnetic_order": "antiferromagnetic", "kind_of_order_is_decided_in_this_method": true, "net_moment_μB_per_formula_unit": 0.0, "dimensions_of_bonding": 3, "is_polar": true, "nearest_neighbours_Å": {"Ni–Se": 2.38}, "neighbours": {"Ni": "5 Se (2 at 2.38, 1 at 2.40 and 2 at 2.48 Å) and 2 Ni at 2.54 Å", "Se": "5 Ni (2 at 2.38, 1 at 2.40 and 2 at 2.48 Å)"}, "lowest_mixture_of_other_formulas": [{"formula": "Ni3Se4", "space_group": "Fd-3m", "share_of_atoms": 0.583, "formation_energy_eV_per_atom": -0.368, "structure_is_from": "the Materials Project"}, {"formula": "Ni3Se2", "space_group": "R32", "share_of_atoms": 0.417, "formation_energy_eV_per_atom": -0.289, "structure_is_from": "the Materials Project"}], "energy_above_that_mixture_meV_per_atom": -1}, "measured": ["Measured on NiSe (phase not stated): cohesive energy 728 kJ/mol (heats of formation).", "Measured: density 7.22 g/cm³ (mäkinenite (γ), calculated from X-ray cell).", "Measured: density 7.114 g/cm³ (γ, millerite type, powder, X-ray).", "Measured on NiSe (phase not stated): formation enthalpy -14.7 kcal/mol, or -0.319 eV/atom (precipitated).", "Measured on NiSe (phase not stated): formation enthalpy -14.7 kcal/mol (precipitated).", "Measured on NiSe (P63/mmc): volume 15.51 Å³/atom (diffraction).", "Measured on NiSe (P63/mmc): volume 15.55 Å³/atom (diffraction)."], "structure": {"cell": {"a": 9.99, "c": 3.344}, "sites": [["Ni", "9b", 0.0849, 0.9151, 0], ["Se", "9b", 0.2204, 0.7796, 0.1456]], "relaxed_in": "r²SCAN", "before_relaxation": {"source": "a calculated one from the Materials Project", "space_group": "R3m", "cell": {"a": 9.946, "c": 3.316}, "sites": [["Ni", "9b", 0.0851, 0.9149, 0], ["Se", "9b", 0.2204, 0.7796, 0.1473]]}}, "notes_on_the_results": {"notes": ["Through its 5 Se, Ni shares edges with 4 Ni, and corners with 12 Ni (Ni–Se–Ni 111 to 129°).", "The crystal lies 12 meV per atom above another structure of this formula, a measured one (COD 1538817) in space group P6_3/mmc. That structure has a formation energy of −0.348 eV per atom and 16.1 Å³ per atom, and is listed with 4 atoms in its primitive cell. On its own mesh of k-points, that structure's gap is 0.3 eV in r²SCAN (a full calculation may find another magnetic order, and a gap that differs by about 1 eV).", "The relaxed crystal is itself among the listed phases, one from the Materials Project, and the Materials Project or the COD lists a sample in its space group.", "DFT often gives a metal weak moments that the real one lacks, so this one's may not be real."]}, "run_times": {"relaxation_and_ground_state": ["r²SCAN single point, 8 runs: from 10 s (6 atoms, 540 k-points, light settings) to 38 s (6 atoms, 540 k-points, spin-polarised, light settings) on 4 vCPUs (AMD EPYC), summing to 2.4 min.", "r²SCAN single point, 3 runs (12 atoms, spin-polarised): from 20 s (270 k-points, light settings) to 31 s (224 k-points, light settings) on 16 vCPUs (AMD EPYC), summing to 71 s.", "r²SCAN relaxation, 2 runs (6 atoms, 432 k-points, 5 steps): 18 to 22 s each on 4 vCPUs (AMD EPYC).", "r²SCAN relaxation, 2 runs (12 atoms, spin-polarised): 25 s (6×6×6 k-mesh, 6 steps) and 33 s (8×8×8 k-mesh, 5 steps) on 16 vCPUs.", "r²SCAN single point (12 atoms, 224 k-points, spin-polarised, light settings): 4.0 min on 16 vCPUs (AMD EPYC).", "r²SCAN single point with band energies (12 atoms, 8×8×8 k-mesh, bands at 164 k-points, spin-polarised): 65 s on 16 vCPUs (AMD EPYC).", "Together these used 2.1 vCPU-hours."]}}